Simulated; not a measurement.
{"formula": "Sr2Sn(Se4)(OH)6·6H2O", "space_group": "P-1", "property": "band gap under pressure", "method": {"name": "r²SCAN+rVV10, from cells of slightly less and more volume with the shape and atoms relaxed, at 0 K", "program": "dft", "known_error": "In our tests of r²SCAN on nine mostly stiff crystals without moments, the gap's dE/d ln V was on average 1.0 eV from the measured one and its dE/dP 7 meV per GPa, though a soft crystal's error per GPa can be many times that."}, "notes": ["Its molecules, chains or layers are only weakly bound to one another, so the modulus, and any slope per GPa, is rough.", "The slopes leave out spin–orbit coupling, which can change them."], "caution": "The crystal's structure or ground state is in some doubt; see the notes after the results.", "structure": {"cell": {"a": 5.903, "b": 8.368, "c": 9.376, "alpha": 96.87, "beta": 104.98, "gamma": 110.17}, "sites": [["Sr", "2i", 0.3358, 0.7035, 0.9626], ["Sn", "1a", 0, 0, 0], ["O", "2i", 0.1266, 0.8437, 0.1278], ["O", "2i", 0.1446, 0.6363, 0.665], ["O", "2i", 0.1592, 0.4954, 0.1374], ["O", "2i", 0.2583, 0.9888, 0.8928], ["O", "2i", 0.2895, 0.2256, 0.142], ["O", "2i", 0.3052, 0.3822, 0.8575], ["H", "2i", 0.0126, 0.3559, 0.3925], ["H", "2i", 0.1337, 0.2997, 0.8531], ["H", "2i", 0.2176, 0.9053, 0.2329], ["H", "2i", 0.2049, 0.9813, 0.7845], ["H", "2i", 0.2235, 0.3997, 0.1384], ["H", "2i", 0.2377, 0.5644, 0.2417], ["H", "2i", 0.2529, 0.6586, 0.6009], ["H", "2i", 0.3159, 0.2311, 0.2501], ["H", "2i", 0.3081, 0.3681, 0.7531], ["Se", "2i", 0.215, 0.0087, 0.5155], ["Se", "2i", 0.4105, 0.3062, 0.5212]], "relaxed_in": "r²SCAN+rVV10", "starting_structure": "a calculated one from the Materials Project"}, "values": {"gap_slope_with_pressure_meV_per_GPa": -32.6, "gap_slope_with_log_volume_eV": 1.1, "least_direct_gap_slope_with_log_volume_eV": 1.32, "hydrostatic_bulk_modulus_GPa": 33.9}, "ground_state": {"method": "r²SCAN+rVV10", "program": "dft", "energy_above_hull_meV_per_atom": 0, "band_gap_eV": 0.81, "band_gap_with_spin_orbit_eV": 0.8, "magnetic_order": "none"}, "notes_on_the_results": {"notes": ["With 2% less and more volume (steps of 0.02 in ln V), and the shape and atoms relaxed, the pressure changes by +0.72 and −0.64 GPa, which is a bulk modulus of 33.9 GPa. Each 1% of volume changes a by 0.28%, b by 0.35% and c by 0.31%, and the angles too.", "The r²SCAN+rVV10 gap changes by −22 meV when squeezed and by +22 meV when stretched, so dE/d ln V is 1.10 eV and dE/dP is −32.6 meV per GPa.", "The least direct gap changes by −26 meV when squeezed and by +27 meV when stretched, so its dE/d ln V is 1.32 eV and its dE/dP is −38.9 meV per GPa.", "The remaining notes are on the crystal's structure and ground state.", "At its size, the gap in r²SCAN+rVV10 is typically 20 to 40% too narrow, by our tests, and can be under half the real one."]}, "run_times": {"this_property": ["r²SCAN+rVV10 relaxation in a fixed cell, 11 runs (37 atoms, 112 k-points): from 14 s (1 step) to 2.2 min (8 steps) on 16 vCPUs, summing to 9.8 min.", "r²SCAN+rVV10 single point with band energies, 3 runs (37 atoms, 72 k-points, bands at 77 k-points): 12 to 24 s each on 16 vCPUs, summing to 48 s.", "Together these used 2.8 vCPU-hours."]}}